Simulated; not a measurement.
{"step": "Rh(CH2CHCH)(CO)2* → Rh(CO)2* + CH2CHCH*", "face": "MnP-type RhSi(011)", "about": "Part of a network of reactions for the thermal atomic layer deposition of RhSi on itself. The slab was cut from the crystal at rev-vdW-DF2's lattice (a = 5.570, b = 3.107, c = 6.393 Å), and is 7.0 Å thick, with its lowest 50% of atoms held and Si outermost. In rev-vdW-DF2 it had the lowest surface energy of 38 endings of 9 low-index faces that aren't polar, each in its smallest cell, at chemical potentials midway between those of the film's equilibria with its two neighbouring solids. In rev-vdW-DF2's tests of this slab with Cl, CO and an adatom, a finer k-mesh than the energies' moved an energy of adsorption by up to 0.02 eV (1.2%), and more held layers by 0.05 eV (3.8%), where the percentages are of those energies' mean size. The film is taken to be this form of the crystal, though it may grow in another, or be amorphous.", "method": "Plane-wave PAW DFT in our DFT code. rev-vdW-DF2 made the structures and vibrations, from starts that learned potentials proposed, and r²SCAN+rVV10, optB88-vdW and RPBE are single points on those structures. optB88-vdW is close kin to rev-vdW-DF2, so their agreement shows little, and RPBE has no dispersion, so it binds large fragments too weakly. A star marks what is adsorbed. Each fragment is alone in its cell on a clean face, where a film that grows is crowded and rough. Energies are electronic, with no zero-point energy unless they say so. The slab is Rh48Si48, with its lowest 48 atoms held, in a cell of 1.58 nm² by 25 Å, with a dipole correction. Its k-mesh is 2×2 shifted for structures and 2×2 shifted for energies, which are extrapolated from a Gaussian smearing of 0.2 eV. Each energy had a search for lower electronic states. rev-vdW-DF2's also tested for a magnet, and the other methods have spin only where it found one. Wavenumbers are with the slab held still, so by the reduced mass the stretch of a bond to one of its atoms is too low, by up to about half where that atom is much the lighter. Reactants and products are each at their lowest found, and apart, from runs that aren't among those timed here. Atoms count as bonded within 1.22 times the sum of their covalent radii plus 0.1 Å, and hollows of different stacking aren't told apart.", "search": "The learned potential PET-MAD began 32 scans, and refined the lowest, which it also tried at 24 other places. Another learned potential climbed from 32 copies of the lowest tops. DFT tried 2 of the lowest paths, and a lower one may exist. Moves between sites and conformers are taken to be faster than the step. One calculator jumped between all these structures, which is the likely cause of any warning on its trajectory's energy.", "known_errors": ["Against 15 barriers of small molecules on Ru, Rh, Ir and NiAl, derived from measurements (three are those of functionals that match molecular beams, one of them RPBE), the mean absolute error was 0.41 eV (46% of the mean size) in rev-vdW-DF2, 0.50 (55%) in r²SCAN+rVV10, 0.35 (39%) in optB88-vdW and 0.16 (18%) in RPBE. On average rev-vdW-DF2 put the 7 from the gas 0.56 eV (77%) too low, the 5 splittings on the surface 0.29 eV (31%) too low and the 3 recombinations 0.28 eV (22%) too high. In rev-vdW-DF2, 29 differences between them of over 0.2 eV (0.87 on average) were 58% off, and 86% had the right sign. So rev-vdW-DF2 missed our pass mark (0.2 eV and 25%, with differences under 50% off and 85% right in sign). RPBE met it. Trends between faces are barely tested. No measured case had a halogen, a precursor or a large ligand, or was on Mo or a silicide.", "In all 26 whole reactions that were checked against tabulated enthalpies (of metal halides, carbonyls and RuO₄), all four methods put the way from the gaseous precursor to the film too far uphill, by a mean 1.6 to 1.9 eV a molecule (47% to 57% of the mean size). Their spread doesn't show this error, and how it's shared among the steps is unknown.", "A random 162 steps were searched again on PET-MAD alone, about three times as hard and from another seed. In rev-vdW-DF2 its top was over 0.1 eV lower (about 14% of a typical barrier) in 24, and that much higher in 11. Only 10 of the lower ones were converged saddles that lead to the products, and those were at most 0.5 eV lower.", "As a test of the program alone, VASP made r²SCAN+rVV10 single points on the same structures for 1099 steps of smaller fragments without spin. Its barriers differed from our DFT code's by a mean 0.004 eV (0.6% of their mean size), and by at most 0.03."], "outcome": "The top is a saddle that was converged on DFT's forces, with a negative curvature along its mode. DFT relaxations from its two sides gave the structures before and after it. Those could stop at 0.05 eV/Å, so either may be a shelf and no true minimum.", "top_above_the_reactants_eV": {"rev-vdW-DF2": 0.04, "r²SCAN+rVV10": 0.02, "optB88-vdW": 0.0, "RPBE": 0.0, "range": "0.04 eV, of values near zero (0.04 eV without RPBE)"}, "reaction_energy_eV": {"rev-vdW-DF2": -0.32, "r²SCAN+rVV10": -0.35, "optB88-vdW": -0.4, "RPBE": -0.56, "range": "0.24 eV, 59% of their mean size (0.08 eV without RPBE)", "signs": "agree"}, "rates": {"about": "By transition-state theory, at kT/h over the highest in free energy of the top and the two sides, with no tunnelling, diffusion or count of equivalent paths. Where two fragments meet, a constant is per site, and is to be multiplied by both coverages. The adsorbate's atoms vibrate harmonically on a rigid slab, with imaginary modes and those under 50 cm⁻¹ raised to that, which understates the entropy of what is loosely bound.", "°C": [200, 300, 400], "forward": {"rev-vdW-DF2_zero_point_change_to_the_top_eV": -0.02, "rev-vdW-DF2_prefactor_over_the_top_at_300_°C_per_s": "8.1e+12", "log10_rate_constant_per_s": {"rev-vdW-DF2": [12.7, 12.7, 12.8], "r²SCAN+rVV10": [12.9, 12.9, 12.9], "optB88-vdW": [13.0, 13.1, 13.1], "RPBE": [13.0, 13.1, 13.1], "range": [0.3, 0.4, 0.3], "range_without_RPBE": [0.3, 0.4, 0.3]}}, "backward": {"rev-vdW-DF2_zero_point_change_to_the_top_eV": -0.02, "rev-vdW-DF2_prefactor_over_the_top_at_300_°C_per_s": "1.1e+12", "log10_rate_constant_per_s": {"rev-vdW-DF2": [8.4, 9.0, 9.5], "r²SCAN+rVV10": [8.3, 9.0, 9.4], "optB88-vdW": [7.9, 8.7, 9.2], "RPBE": [6.2, 7.3, 8.0], "range": [2.2, 1.7, 1.5], "range_without_RPBE": [0.5, 0.3, 0.3]}}}, "in_rev-vdW-DF2": {"apart": {"Rh(CH2CHCH)(CO)2*": "Rh to 4 Rh and 2 Si; C to 1 Rh and 1 Si; C to 1 Si; C to 1 Rh", "Rh(CO)2*": "Rh to 4 Rh and 2 Si", "CH2CHCH*": "C to 1 Rh and 1 Si; C to 1 Si"}, "along_the_path": {"before": {"eV_against_the_top_on_the_structures_mesh": -0.04, "parting_Rh1–C4_Å": 2.35, "bonded": "Rh to 4 Rh and 2 Si; C to 1 Rh and 1 Si; C to 1 Si; C to 1 Rh"}, "top": {"eV_against_the_top_on_the_structures_mesh": 0.0, "parting_Rh1–C4_Å": 2.71, "bonded": "Rh to 4 Rh and 2 Si; C to 1 Rh and 1 Si; C to 1 Si; C to 1 Rh"}, "after": {"eV_against_the_top_on_the_structures_mesh": -0.09, "parting_Rh1–C4_Å": 3.31, "bonded": "Rh to 4 Rh and 2 Si; C to 1 Rh and 1 Si; C to 1 Si; C to 1 Rh"}}, "at_the_top": {"bonds_to_the_slab_Å": {"Rh1–Si(s)": [2.36, 2.62], "Rh1–Rh(s)": [2.75, 2.94, 3.02, 3.03], "C2–Si(s)": [1.89], "C2–Rh(s)": [2.33], "C6–Si(s)": [1.92], "C9–Rh(s)": [2.12]}, "own_bonds_Å": {"C2–C4": 1.41, "C4–C6": 1.51, "Rh1–C9": 1.99, "C9–O10": 1.18, "Rh1–C11": 1.88, "C11–O12": 1.16}, "bader_charge_e": -1.67, "bader_charges_e": {"Rh1": 0.03, "C2": -0.73, "C4": -0.04, "C6": -0.62, "C9": 0.81, "O10": -1.12, "C11": 0.94, "O12": -1.11}, "work_function_eV": {"clean": 4.84, "with_it": 4.93}, "d_band_centre_of_the_bonded_atoms_when_clean_eV": -2.06, "largest_move_of_a_slab_atom_Å": 0.25, "wavenumbers_cm-1": "40i 45 61 65 100 132 142 190 193 250 324 345 394 414 437 446 465 514 523 569 690 745 870 924 1052 1097 1174 1257 1357 1380 1794 1983 2904 2986 2990 3046", "structure_Å": "Rh1 0.00 0.00 1.16; C2 0.17 -3.07 1.39; H3 -0.88 -2.98 1.67; C4 1.04 -2.29 2.18; H5 0.62 -1.90 3.12; C6 2.54 -2.26 2.08; H7 2.96 -3.23 2.40; H8 2.97 -1.48 2.74; C9 1.72 0.93 1.50; O10 2.30 1.54 2.33; C11 -0.84 0.19 2.83; O12 -1.36 0.35 3.85; Si(s) -0.01 -0.06 -1.46; Rh(s) 0.16 2.31 -0.80; Rh(s) 0.66 -2.26 -0.74; Rh(s) -1.98 -1.25 -0.62; Rh(s) 2.19 0.31 -0.46; Si(s) -1.80 1.11 0.12; Si(s) 0.46 -4.51 0.20; Si(s) 2.94 -1.91 0.24"}}, "run_times": ["a search for a fragment's poses with the learned potential PET-MAD (108 atoms): 662 s on 16 vCPUs (AMD EPYC).", "a search for a step's saddles with the learned potential PET-MAD (108 atoms): 1,465 s on 16 vCPUs (Intel Xeon).", "rev-vdW-DF2 search for a saddle and its ends in our DFT code, with the learned potential PET-MAD choosing the steps, 2 runs (108 atoms): 643 to 912 s each on 16 vCPUs (AMD EPYC, Intel Xeon).", "rev-vdW-DF2 relaxation of a slab in our DFT code (96 atoms): 34 s on 16 vCPUs (AMD EPYC).", "rev-vdW-DF2 single point on a slab in our DFT code, with a search for lower electronic states, 3 runs (96 to 108 atoms): 30 to 292 s each on 16 vCPUs (AMD EPYC).", "r²SCAN+rVV10 single point on a slab in our DFT code, with a search for lower electronic states, 2 runs (96 to 108 atoms): 138 to 169 s each on 16 vCPUs (AMD EPYC).", "optB88-vdW single point on a slab in our DFT code, with a search for lower electronic states, 2 runs (96 to 108 atoms): 26 to 46 s each on 16 vCPUs (AMD EPYC).", "RPBE single point on a slab in our DFT code, with a search for lower electronic states, 2 runs (96 to 108 atoms): 19 to 37 s each on 16 vCPUs (AMD EPYC).", "searches for saddles and their ends with a learned potential, and not DFT (108 atoms): 45 s on one shared H100.", "rev-vdW-DF2 force constants of an adsorbate by finite differences in our DFT code, 2 runs (108 atoms): 806 to 1,347 s each on 16 vCPUs (AMD EPYC, Intel Xeon)."]}